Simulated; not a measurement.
{"formula": "Ti5NbC3", "space_group": "C2/m", "property": "optical response and colour of a metal", "method": {"name": "r²SCAN", "program": "dft", "known_error": "In our tests on 21 metals, its reflectance near 633 nm missed the measured one by 4 percentage points in the median, but by 19 to 28 in copper, TiN and AuAl₂, and in an earlier test by 38 in VN."}, "notes": ["The spectrum is that of independent particles, without local fields or spin–orbit coupling. The free electrons' damping isn't calculated, but taken as 0.1 eV. The transitions between bands are smeared by 0.1 eV, and their lifetimes, which would smooth peaks and dips, are left out.", "A reflectance is a flat surface's at normal incidence, and the colour is that of its mirror reflection in daylight. They and ε are means over polarisations. The film is free-standing and has that mean ε, and the sunlight is AM1.5G. The sphere is far smaller than the wavelength, and a value for a range is a mean over photon energy.", "The lowest plasmon is taken as the first energy at which ε₁ rises through zero with an ε₂ under 2, or under 5 if that zero is sharp. The strongest peak of energy loss can lie far higher. Over 8 eV ε₁ often grazes zero, so the plasmon can be many eV wide, and another zero could have counted. Its energy hasn't been tested against measurement."], "structure": {"cell": {"a": 9.531, "b": 7.106, "c": 7.824, "beta": 115.09}, "sites": [["Ti", "4g", 0, 0.2995, 0], ["Ti", "4i", 0.2334, 0, 0.0295], ["Ti", "4i", 0.4316, 0, 0.6338], ["Ti", "8j", 0.1684, 0.2018, 0.6699], ["Nb", "4i", 0.0995, 0, 0.3012], ["C", "2a", 0, 0, 0], ["C", "2c", 0, 0, 0.5], ["C", "4i", 0.3341, 0, 0.8346], ["C", "4i", 0.3377, 0, 0.3319]], "relaxed_in": "r²SCAN", "starting_structure": "a calculated one from the Alexandria database"}, "values": {"unscreened_plasma_energy_of_free_electrons_eV": 3.17, "least_unscreened_plasma_energy_over_polarisations_eV": 2.93, "polarisation_of_plasmon_and_onset": "in the direction in which the crystal conducts best", "lowest_plasmon_eV": 15.86, "interband_onset_eV": null, "reflectance_percent": {"450 nm": 45, "550 nm": 45, "633 nm": 44, "650 nm": 44}, "permittivity_at_633_nm": {"ε1": 6.0, "ε2": 15}, "interband_ε2": {"0.5 eV": 28, "0.75 eV": 23, "1 eV": 23, "1.25 eV": 21, "1.5 eV": 18, "2 eV": 15, "3 eV": 14, "5 eV": 8.3}, "colour_CIELAB": {"L*": 73, "a*": -1, "b*": 0, "C*": 1}, "sunlight_absorbed_by_an_opaque_piece_percent": 50, "daylight_through_a_10_nm_film_percent": 28, "width_of_hyperbolic_range_eV": 0.0, "absorption_of_a_small_sphere_in_water_um2_per_um3": {"400 to 700 nm": 13, "700 to 1350 nm": 6.6}, "mean_interband_ε2_from_800_to_2500_nm": 22}, "ground_state": {"method": "r²SCAN", "program": "dft", "energy_above_hull_meV_per_atom": 42, "magnetic_order": "none"}, "notes_on_the_results": {"notes": ["The DFT code found the electrons' ground state again for the spectrum, with its own PAW datasets, at the structure that an earlier build had relaxed. The spectrum's ε₁ includes, at each photon energy, the part from the empty bands above those that are summed, and from the atoms' cores where their datasets allow that.", "The free electrons' plasma energy is 3.17 eV (3.4 at 46° from a, 3.2 along b and 2.9 at 21° from c). The plasmon is given for light polarised in the direction in which the crystal conducts best. That polarisation's ε₁ first rises through zero at 1.42 eV, but with an ε₂ of 16 that is too damped to count as a plasmon. The lowest zero that is sharp, or has little loss, is the plasmon at 15.86 eV.", "Up to 8 eV, the mean ε₂ of the transitions between bands has a local peak of 11 at 6.4 eV. For light polarised in the direction in which the crystal conducts best, the ε₂ of the transitions between bands is already over 1 at 0.3 eV, the lowest energy that is looked at, so no onset is given. A clear window, in which it stays under 1 just above the plasmon, is looked for only where the plasmon lies under 5 eV.", "At 633 nm, by axis, ε is 4.7 + 10i at 52° from a, 5.9 + 18i along b and 7.4 + 18i at 27° from c. Depending on the polarisation, the reflectance runs from 37 to 48%, a contrast of 11 points.", "The absorption of a small sphere of it in water has no strong, clear peak between 0.5 and 5 eV, but rises to 47 μm² per μm³ by 5 eV. The sphere's plasmon needs ε₁ near −3.5 and a small ε₂.", "From 5.68 eV to 6.46 eV, ε₁ is negative for one polarisation and positive for another, and that is the widest of several such stretches. But to count as hyperbolic it has to be larger in size than ε₂ in both, and no such range is 0.05 eV wide. Within that stretch it comes nearest at 6.18 eV, where ε is −2.7 + 9.8i along b and 3.1 + 11i at 48° from a."]}, "run_times": {"this_property": ["r²SCAN single point with independent-particle optics (18 atoms, 240 k-points, 137 empty bands, k·p interpolation between 120 of the k-points): 78 s on 16 vCPUs (Intel Xeon)."]}}